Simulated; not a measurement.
{"formula": "VNiZn", "space_group": "Pmmn", "property": "Bader charges", "method": {"name": "r²SCAN, with Bader's analysis of the density", "program": "our DFT code", "known_error": "In our tests on over 100 crystals, our DFT code's and VASP's mean charges of an element differed by 0.01 e in the median, and by about 0.3 e at most, in perchlorates, where our DFT code's match a calculation with all the electrons."}, "notes": ["A Bader charge is not an oxidation state: in a salt it's usually smaller, and in an alloy it also counts how the atoms share the space.", "Our own script averages the atoms' charges, and gives any maximum of the density on a bond between two like atoms of a non-metal or metalloid to those atoms.", "Electrons between the atoms, as in an electride, count as an atom's unless the density has a maximum there."], "caution": "The crystal's structure or ground state is in some doubt; see the notes after the results.", "values": {"mean_charges_e": {"V": 0.62, "Ni": -0.69, "Zn": 0.07}, "mean_basin_volumes_Å3": {"V": 11.1, "Ni": 13.5, "Zn": 12.5}}, "structure": {"origin_choice": 2, "cell": {"a": 2.817, "b": 3.09, "c": 8.523}, "sites": [["V", "2a", 0.25, 0.25, 0.0887], ["Ni", "2a", 0.25, 0.25, 0.7537], ["Zn", "2a", 0.25, 0.25, 0.4096]], "relaxed_in": "r²SCAN", "starting_structure": "a calculated one from the Alexandria database"}, "ground_state": {"method": "r²SCAN", "program": "our DFT code", "energy_above_hull_meV_per_atom": 55, "magnetic_order": "antiferromagnetic", "kind_of_order_is_decided_in_this_method": false}, "notes_on_the_results": {"notes": ["The remaining notes are on the crystal's structure and ground state.", "The crystal's relaxation began in space group P4/nmm with 6 atoms in the primitive cell, and didn't keep that symmetry.", "The magnetic order is undecided, since the lowest states are too close to rank with confidence. DFT often gives a metal weak moments that the real one lacks, so this one's may not be real.", "The pattern of the opposed spins is in doubt, since the order that was lowest in rougher runs seems to lack a change of structure by which the ground state gained.", "Against the structure on which the magnetic orders were first compared, the lowest one's relaxation strains the crystal by up to 4.8%."]}, "run_times": {"this_property": ["Our DFT code, r²SCAN single point with Bader charges (12 atoms, 576 k-points, spin-polarised): 1.9 min on 16 vCPUs (AMD EPYC)."]}}